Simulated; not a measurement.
{"formula": "SnS2", "space_group": "R-3m", "property": "point defect", "of": {"defect": "Sn on S's site", "site": ["S", "6c", 0, 0, 0.3606]}, "method": {"name": "r²SCAN+rVV10 supercell at one k-point, searched from several starting structures in PBEsol, corrected for its size, and set against HSE06's band edges", "program": "VASP 6.6.1, with our DFT code for the band edges and the permittivity, and pydefect 0.10.1 for the correction", "known_error": "This sort of defect wasn't checked systematically, but donors' levels deeper than 0.1 eV were 0.4 eV from measured ones on average, and anion vacancies' 0.6 eV; formation energies were 0.5 eV off for Schottky and Frenkel pairs, nearly all in halides, and a like calculation of neutral oxygen vacancies was 0.8 eV off."}, "notes": ["Charges from +4 to −2 were calculated, in a supercell of 63 atoms whose images lie 9.7 Å apart. There, at one mean-value k-point, away from Γ, VASP relaxed 24 defect structures with PBEsol, and then, with r²SCAN+rVV10, the best at each charge that the defect held. A relaxation stops, often at its first step in the second functional, once it is predicted to gain under 4 meV more in the first or 8 meV in the second, and that gain is counted. One that runs out of steps may have up to 50 meV left. The size correction (after Kumagai and Oba) uses a static permittivity of 5.6 to 16.9 by axis. Of three sites it is on the one that is lowest at a charge of −2, by 0.22 and 0.24 eV in PBEsol. Its other charges were started only there, and on another site its levels may differ.", "The remaining notes are on the crystal's structure and ground state.", "The gap in r²SCAN+rVV10 is typically 20 to 30% too narrow, by our tests."], "caution": "Some of these results are doubtful; see the notes after them.", "values": {"host_band_gap_eV": 2.27, "stable_charges": [4, 0, -2], "further_charges_may_be_stable": true, "transition_levels": [{"charges": "+4/0", "above_valence_band_eV": 1.89, "below_conduction_band_eV": 0.37}, {"charges": "0/-2", "above_valence_band_eV": 2.17, "below_conduction_band_eV": 0.09}], "formation_energy_with_fermi_level_at_valence_band_top_eV": {"+4": -5.3, "+3": -3.08, "+2": -1.35, "+1": 0.53, "0": 2.27, "-2": 6.62}, "formation_energy_with_fermi_level_in_mid_gap_eV": null, "growth_for_these_energies": {"favours_the_defect": "most", "chemical_potentials_from_elements_at_0_K_eV": {"Sn": -0.53, "S": -0.52}, "in_equilibrium_with": ["solid Sn₂S₃ from the Materials Project"]}, "opposite_growth": {"chemical_potentials_from_elements_at_0_K_eV": {"Sn": -1.56, "S": 0.0}, "in_equilibrium_with": ["elemental S"], "adds_to_formation_energy_eV": 1.55}, "capture_of_a_carrier": {"charge_before": 0, "captures": "hole", "zero_phonon_line_eV": 1.74, "relaxation_energy_eV": 0.54, "mean_phonon_energy_meV": 21, "huang_rhys_factor": null, "classical_barrier_to_nonradiative_capture_eV": 0.68, "emission_peak_if_radiative_eV": 1.2, "emission_width_at_300_K_eV": 0.4}}, "structure": {"cell": {"a": 3.661, "c": 53.699}, "sites": [["Sn", "3a", 0, 0, 0], ["Sn", "6c", 0, 0, 0.4445], ["S", "6c", 0, 0, 0.1385], ["S", "6c", 0, 0, 0.2494], ["S", "6c", 0, 0, 0.3606]], "relaxed_in": "r²SCAN+rVV10", "starting_structure": "a calculated one from the Materials Cloud three-dimensional crystals database, as copied in the data set Massive Atomic Diversity"}, "ground_state": {"method": "r²SCAN+rVV10", "program": "our DFT code", "energy_above_hull_meV_per_atom": 0, "magnetic_order": "none"}, "notes_on_the_results": {"notes": ["Aligned by the mean electrostatic potential, HSE06's valence-band top lies 0.39 eV below r²SCAN+rVV10's, and its conduction-band bottom 0.19 eV above r²SCAN+rVV10's, whose gap is 1.69 eV with the supercell's settings. These values leave out spin–orbit coupling, which hardly changes the ground state's gap. Unless it is said below, a deep level stays put while those edges move, so its depth changes by that edge's shift.", "The level (+4/0) takes more than one electron at once (negative U), and there the charge +3 lies 0.32 eV higher, +2 lies 0.16 eV higher and +1 lies 0.15 eV higher. The level (0/−2) is where those two charges cross, but the charge −1 may be stable between them, since its hole might trap itself in so polar a crystal, and no distortion that would trap it was calculated. The charge of 0 may not be stable at all, since the state at a charge of −1 may lie lower.", "At a charge of −2, it has 3 Sn at 2.90 to 2.94 Å and 3 S at 3.30 Å, where S had 3 Sn at 2.57 Å, and lies 0.5 Å off the site. At a charge of 0, it has 4 S at 2.64 to 3.20 Å and 1 Sn at 2.84 Å, where S had 3 Sn at 2.57 Å (of which 2 Sn are now 3.49 to 4.17 Å away), and lies 1.6 Å off the site, and one Sn atom has moved 0.8 Å off its site. At a charge of +4, it has 3 S at 2.62 Å, where S had 3 Sn at 2.57 Å (of which 3 Sn are now 4.01 Å away), and lies 1.4 Å off the site.", "At a charge of +2 it or the atoms near it can rearrange, but the best such structure that was found misses being stable by 0.16 eV where it comes nearest: it has 4 S at 2.66 to 3.00 Å, where S had 3 Sn at 2.57 Å (of which 3 Sn are now 3.38 to 4.28 Å away), and lies 1.4 Å off the site.", "At a charge of 0 the defect can capture a hole from the valence-band top, which frees 1.74 eV. The atoms then move, by 11.1 amu^½ Å in mass-weighted distance, and give 0.54 eV to phonons, so the emission peaks at 1.20 eV. Of that relaxation, 0.19 eV is the correction for the cell's size, mostly for the ions' polarisation beyond it. The motion and its forces are only those within the cell. By the forces that set off that motion, the phonons' mean energy is 21 meV, and so the Huang–Rhys factor is 26. That makes the band 0.25 eV wide at half its height in the cold, and 0.40 eV at 300 K. The two states' parabolas cross 0.68 eV up, which is the classical barrier to capture without light. Any error in HSE06's gap passes into these energies. This capture is at the level (+1/0), 1.74 eV above the valence-band top and 0.53 eV below the conduction-band bottom. That isn't among the levels above, since the state at a charge of +1 misses being stable by 0.15 eV where it comes nearest. In that state, with one unpaired electron and 60% of the atoms' spin on one Sn and two S, it has 5 S at 2.66 to 3.02 Å and 1 Sn at 2.93 Å, where S had 3 Sn at 2.57 Å (of which 2 Sn are now 4.23 to 4.64 Å away), and lies 2.2 Å off the site. Stiff modes rule the phonons' mean energy, and far softer ones the atoms' motion, so that Huang–Rhys factor can't be trusted. In our tests in GaN, this method's emission peaks were 0.15 to 0.9 eV too low.", "Not every starting structure settled in the search for a distortion that traps an electron at a charge of +2, so a lower state at a charge of +1 may have been missed.", "These further numbers aren't settled. At a charge of +1 the search for a trapped electron found one that is bound by 0.27 eV, but its level reached the gap's other edge, where this method can't follow it. The distortion that traps the electron costs 0.72 eV, so that its light would peak at 1.28 eV. With a calculated band mass of 1.3 free-electron masses, a hydrogen-like model would bind the hole at a charge of −1 by roughly 0.54 eV, though it doesn't hold for so tight an orbit.", "These numbers aren't settled, and are only for information. In mid-gap the formation energy came out at −0.77 eV.", "With the Fermi level less than 1.32 eV above the valence-band top its energy is below zero, so it would form until it had pushed the Fermi level back.", "The level (0/−2) lies inside r²SCAN's own conduction band, and would leave the gap if it moved with that edge to HSE06's. The level (0/−2) lies so near the conduction-band bottom that the charge −2 may not be stable. No charge more positive than +4 was calculated, though it may reach one, so a level may be missing, and the formation energy too high. Only the nearest neighbours are listed, so longer bonds may be left out."]}, "run_times": {"this_property": ["Our DFT code, r²SCAN single point, 2 runs (9 atoms): 4 s (49 k-points) and 8 s (200 k-points) on 4 vCPUs (AMD EPYC).", "Our DFT code, r²SCAN single point with band energies, 3 runs (9 atoms): from 6 s (49 k-points, bands at 28 k-points) to 8 s (49 k-points, bands at 39 k-points) on 4 vCPUs (AMD EPYC), summing to 21 s.", "Our DFT code, HSE06 single point with band energies (9 atoms, 49 k-points, bands at 2 k-points): 26 s on 16 vCPUs (AMD EPYC).", "Our DFT code, r²SCAN DFPT Γ-point phonons, permittivity and Born charges with their ground state (9 atoms, 100 k-points, further k-points of its own for the field's response): 23 s on 16 vCPUs (AMD EPYC).", "pydefect, finite-size charge corrections, 31 runs: 2 to 5 s each on 4 vCPUs, summing to 1.9 min.", "Its runs, timed or not, include those on the perfect crystal, and any on an element, but not those behind its hull of competing phases."]}}